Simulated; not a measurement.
{"formula": "Sr2GaSnS5", "space_group": "Cmc2_1", "property": "relaxed structure and formation energy", "method": {"name": "r²SCAN", "program": "dft", "known_error": "On compounds other than oxides and halides in our tests, it missed measured formation enthalpies by 0.06 eV per atom and volumes by 1.6% on average. Its competing phases and elements may have used any of our builds. Put on one zero, their energies agreed within 0.13 meV per atom in nine of ten, but about one magnetic run in fifty ended in another state."}, "notes": ["A learned potential took the relaxation's first steps, and DFT finished it. No distortion of lower symmetry was looked for, except any that an order of spins or orbitals brings, so the crystal may be unstable against one.", "The values with spin–orbit coupling rest on a further run, with no atom moved. All the others leave it out.", "The hull is built from a list of measured and predicted phases of these elements, in the same method. Most of those were relaxed by a learned potential and then loosely by DFT, which in a few left the potential's cell as it was.", "The states at the Fermi level are averaged over about 0.1 eV.", "A label such as Sr1 counts that element's sites, in the structure's order.", "Our list of phases has no other structure of this formula, so none was compared."], "structure": {"cell": {"a": 3.917, "b": 17.713, "c": 12.367}, "sites": [["Sr", "4a", 0, 0.1116, 0], ["Sr", "4a", 0, 0.1269, 0.3598], ["Ga", "4a", 0, 0.4439, 0.248], ["Sn", "4a", 0, 0.2114, 0.6501], ["S", "4a", 0, 0.0391, 0.6467], ["S", "4a", 0, 0.2851, 0.004], ["S", "4a", 0, 0.319, 0.3046], ["S", "4a", 0, 0.3528, 0.6767], ["S", "4a", 0, 0.4965, 0.907]], "relaxed_in": "r²SCAN", "before_relaxation": {"source": "a calculated one from the Alexandria database", "space_group": "Cmc2_1", "cell": {"a": 3.93, "b": 17.977, "c": 12.373}, "sites": [["Sr", "4a", 0, 0.1114, 0], ["Sr", "4a", 0, 0.1247, 0.3612], ["Ga", "4a", 0, 0.4434, 0.2449], ["Sn", "4a", 0, 0.2128, 0.6496], ["S", "4a", 0, 0.04, 0.6418], ["S", "4a", 0, 0.2835, 0.001], ["S", "4a", 0, 0.3198, 0.3045], ["S", "4a", 0, 0.3536, 0.6773], ["S", "4a", 0, 0.4976, 0.9056]]}}, "values": {"formation_energy_eV_per_atom": -1.44, "energy_above_hull_meV_per_atom": 66, "cohesive_energy_eV_per_atom": 4.16, "band_gap_eV": 0.0, "states_at_fermi_level_per_eV_per_atom": 0.39, "unenhanced_sommerfeld_coefficient_mJ_per_K2_per_mol_of_atoms": 0.93, "density_g_per_cm3": 4.06, "volume_Å3_per_atom": 23.83, "magnetic_order": "none", "formation_energy_with_spin_orbit_eV_per_atom": -1.438, "band_gap_with_spin_orbit_eV": 0.0, "states_at_fermi_level_with_spin_orbit_per_eV_per_atom": 0.39, "dimensions_of_bonding": 3, "is_polar": true, "nearest_neighbours_Å": {"Ga–S": 2.23, "Sn–S": 2.52, "Sr–S": 2.99}, "neighbours": {"Sr1": "8 S at 3.00 to 3.34 Å", "Sr2": "9 S (6 at 2.99 to 3.07 and 3 at 3.47 to 3.95 Å) and 1 Sn at 3.89 Å", "Ga": "4 S (1 at 2.23, 1 at 2.32 and 2 at 2.34 Å) [GaS₄ tetrahedron, angles 101 to 114°]", "Sn": "6 S at 2.52 to 3.05 Å [SnS₆ octahedron, uneven bonds, angles 79 to 96°]", "S1": "2 Ga at 2.34 Å (113° apart), 1 Sn at 3.05 Å and 3 Sr (1 at 3.23, 1 at 3.87 and 1 at 3.95 Å)", "S2": "2 Sn at 2.67 Å (95° apart) and 3 Sr at 3.07 Å", "S3": "1 Ga at 2.32 Å, 2 Sn at 2.79 Å and 3 Sr (2 at 3.34 and 1 at 3.47 Å)", "S4": "1 Sn at 2.52 Å and 4 Sr (2 at 3.00 and 2 at 3.02 Å)", "S5": "1 Ga at 2.23 Å and 4 Sr (2 at 2.99 and 2 at 3.05 Å)"}, "shortest_distances_of_other_pairs_Å": {"Ga–Sn": 3.59, "Sr–Ga": 3.81, "Sr–Sr": 3.92, "Ga–Ga": 3.92, "Sn–Sn": 3.92}, "lowest_mixture_of_other_formulas": [{"formula": "SrGa2S4", "space_group": "Fddd", "share_of_atoms": 0.389, "formation_energy_eV_per_atom": -1.379, "structure_is_from": "the Materials Project"}, {"formula": "Sr2SnS4", "space_group": "Pnma", "share_of_atoms": 0.389, "formation_energy_eV_per_atom": -1.646, "structure_is_by_analogy": true}, {"formula": "SrSnS2", "space_group": "P2_1/c", "share_of_atoms": 0.222, "formation_energy_eV_per_atom": -1.484, "structure_is_by_analogy": true}], "energy_above_that_mixture_meV_per_atom": 66}, "notes_on_the_results": {"notes": ["Through its 8 S, Sr1 shares faces with 4 Sr, edges with 2 Sr, 2 Ga and 3 Sn, and corners with 4 Sr, 2 Ga and 3 Sn. Through its 9 S, Sr2 shares faces with 4 Sr and 1 Sn, edges with 2 Sr, 2 Ga and 2 Sn, and corners with 6 Sr, 3 Ga and 3 Sn. Through its 4 S, Ga shares edges with 4 Sr and 2 Sn, and corners with 5 Sr and 2 Ga (Ga–S–Ga 113°). Through its 6 S, Sn shares a face with 1 Sr, edges with 5 Sr, 2 Ga and 2 Sn, and corners with 6 Sr.", "The formation energy is relative to fcc Sr (ferromagnetic in r²SCAN, unlike the real metal; the moments lower that metal by about 8 meV per Sr atom), α-Ga, grey Sn and orthorhombic S₈.", "The Sr₂SnS₄ in the mixture lies 16 meV per atom below a measured form, which is in space group Ama2 (COD 1536641).", "No lower state came from starting with parallel or opposed spins. The first, coarse run had moments, which died in the relaxation."]}, "run_times": {"relaxation_and_ground_state": ["The learned potential PET-MAD, first guess at the structure, which DFT may not use (18 atoms): 13 s on 4 vCPUs (AMD EPYC).", "r²SCAN single point, 2 runs (18 atoms): 27 s (80 k-points, light settings) and 32 s (24 k-points, spin-polarised) on 4 vCPUs (AMD EPYC).", "r²SCAN single point, 7 runs: from 14 s (18 atoms, 80 k-points, spin-polarised, light settings) to 70 s (36 atoms, 40 k-points, spin-polarised, light settings) on 16 vCPUs (AMD EPYC), summing to 3.6 min.", "r²SCAN relaxation, 2 runs (18 atoms, 120 k-points, spin-polarised, 6 steps): 51 to 56 s each on 16 vCPUs (AMD EPYC).", "r²SCAN single point with band energies (18 atoms, 120 k-points, bands at 122 k-points): 35 s on 16 vCPUs (AMD EPYC).", "r²SCAN single point with density of states (18 atoms, 81 k-points, 648-point k-mesh for the density of states): 24 s on 16 vCPUs (AMD EPYC).", "r²SCAN+SOC single point with density of states (18 atoms, 81 k-points, 648-point k-mesh for the density of states): 1.9 min on 16 vCPUs (AMD EPYC).", "Together these used 2.3 vCPU-hours."]}}